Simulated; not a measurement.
{"property": "core-level binding energies and their shifts (XPS)", "surface": "hydroxylated monoclinic HfO₂(-111), with 2.3 terminal OH, 2.3 bridging OH and 2.3 H₂O per nm²", "species": "H2O (water), adsorbed whole. Its O is bonded to 1 Hf of the surface. It donates 1 hydrogen bond.", "structure_from": "r²SCAN+rVV10 in our DFT code relaxed it, after a search with a learned potential. It's the lowest structure found in which the adsorbate stays whole, and its reactions, which may lead lower, weren't searched for. In that functional it lies at -1.10 eV from the clean slab and the free adsorbate.", "series": ["Core levels after adsorption of the hydrides of C, N, O and F on hydroxylated monoclinic HfO₂(-111), with 2.3 terminal OH, 2.3 bridging OH and 2.3 H₂O per nm², changing the element", "Core levels after adsorption of water and the alcohols, ROH, on hydroxylated monoclinic HfO₂(-111), with 2.3 terminal OH, 2.3 bridging OH and 2.3 H₂O per nm², changing the group R", "Core levels after adsorption of OHx on hydroxylated monoclinic HfO₂(-111), with 2.3 terminal OH, 2.3 bridging OH and 2.3 H₂O per nm², changing the number of H", "Core levels after adsorption of oxidants on hydroxylated monoclinic HfO₂(-111), with 2.3 terminal OH, 2.3 bridging OH and 2.3 H₂O per nm², changing the oxidant", "Core levels after adsorption of H2O on monoclinic HfO₂(-111), changing how the surface is ended"], "slab": "The slab was cut from the bulk crystal, with 3 trilayers, of which the lowest is held. Water was partly split on it, at places that were sought with the learned potential PET-MAD and ranked in r²SCAN+rVV10. Its back has the same ending, which is held too. Here its cell has 26 H, 85 O and 36 Hf in all, on 1.31 nm², which makes 0.76 of the added species per nm².", "definition": "A binding energy is the energy that takes one electron out of that atom's core shell, with the other electrons relaxed and the nuclei held, as in the main line of an X-ray photoelectron spectrum (XPS). It counts from the clean face's vacuum level, with the substrate's own lines held where they are on the clean face, as spectra are aligned in practice. A measured spectrum counts from the sample's Fermi level, and so lies several eV lower, so it's the distances between the lines here, the substrate's included, that compare with one. A shift is this line less the other, so that a positive one is a higher binding energy. Its initial-state part is the change in the depth of the shell's Kohn–Sham level without a hole, and its final-state part is the rest, which is negative where the hole is better screened. Satellites, multiplets and vibrations are left out.", "method": "Plane-wave PAW DFT in VASP 6.6.1, in r²SCAN, HSE06 and PBEsol, all on that one structure, with a cutoff of 450 eV, real-space projectors, Gaussian smearing of 0.05 eV, the Γ point, and the Coulomb kernel cut off across the vacuum. The PAW files are H, O and Hf_sv_GW. Each energy is the difference of two self-consistent total energies, with and without the hole (ΔSCF). The hole is spherical and has no spin, and the rest of the core is frozen. The runs have no spin. The electron leaves the slab. Our own classical correction turns the thin slab, with a hole in every cell, into a thick solid with one hole. It treats the hole as a charge in a layered dielectric (after Komsa and Pasquarello, Phys. Rev. Lett. 110, 095505, 2013), whose permittivity is the slab's own answer to a field in r²SCAN. With a hole the bands' fillings are held, with few or no empty bands, so VASP's warnings of too few bands and of their order are expected. The energy is minimised until a step gains under 3 meV, or for at most 16 steps (twice, if those still gain over 30), in PBEsol from the ground state's orbitals, and then in each other functional from the last one's. That aims at the state which grows out of the ground state, though where the hole pulls an empty level down, electrons can drift into it. Charges are Bader's, from critic2, and count the hole's own. They're only a rough guide to a shift, since a hole makes its atom's basin swell, and the border between two atoms of one element moves easily. So a species' gain of Bader electrons overstates what the hole draws from the slab, most of all where its atom is bonded to the surface. A bond here is a distance within about 0.4 Å of the sum of two covalent radii.", "scale": "The calculation gives only differences, so each functional is made to match one measured line of each element, which no shift depends on: O 1s at 539.9 eV in H2O gas (as given by Ozaki et al., 2016); Hf 4f7/2 at 14.2 eV from the Fermi level in hafnium (as given by the X-Ray Data Booklet), with HSE06 made to match r²SCAN on HfCl4 gas instead. ", "known_errors": "Our lab check was on OH, water and small molecules on oxides, half of them on TiO₂. r²SCAN missed 14 measured shifts between two lines of one element in one sample by 0.30 eV on average, or 11% of their mean size (HSE06 by 0.31 eV and PBEsol by 0.29 eV), and by 1.1 at most, and had the right sign in 14 of the 14 of 0.2 eV or more. It missed 4 distances between lines of unlike elements by 0.34 eV on average, or 0.16% (HSE06 by 0.26 eV and PBEsol by 0.53 eV), and by 0.5 at most. That met our own marks. It had no case like this one, with such a species on this sort of substrate, so these values' errors may be larger. A transition metal's own line in a compound is less sure: r²SCAN missed 6 measured shifts of Ti, Cr, Fe and Co between gases by 0.45 eV on average, or 18% (HSE06 by 0.30 eV). The scale of Hf is set in a metallic crystal, and carries over to other materials less well. On such scales r²SCAN's binding energies of gases were off from measurements by -0.1 to +0.1 eV for Sn, -1.2 to -0.3 eV for Ti, -1.1 to -0.3 eV for Cr, +0.3 to +0.4 eV for Fe and +0.2 to +0.9 eV for Co (at most 0.3%), and no other element was tested. A distance between such a line and another element's has that error too, and shifts between like compounds should be surer. On the molecules by which we chose the PAW files, r²SCAN's shifts differed on average from those of all-electron PySCF, whose whole core relaxes, by 0.03 eV for O (2%; 8 molecules; 0.05 eV in the final-state part alone) and 0.04 eV for Hf (2%; 3 molecules; 0.25 eV in the final-state part alone). In tests on a few insulators and semiconductors, a line moved by 0.03 eV on average and 0.16 at most with the holes twice as far apart, at the same coverage (21 holes, in PBEsol); by 0.03 eV on average and 0.10 at most with a thicker slab (9 holes, in PBEsol); by 0.01 eV on average and 0.08 at most with a finer k-mesh (15 holes, in PBEsol); by 0.03 eV on average and 0.13 at most with a cutoff of 600 eV and exact projectors (9 holes, in r²SCAN). Between our thin slabs of one compound, the distance of the substrate's own lines from each other varies by up to about 0.4 eV (0.7 in SrTiO₃). No shift of a surface species from a free molecule was checked against measurements, and such a one also has the error of the face's vacuum level. The lines are for this coverage, and include the field of the species in the other cells. In three PBEsol tests outside metals, a quarter of the coverage moved a line by 0.14 to 0.37 eV, or 14 to 27% of the species' change to the vacuum level. A line also depends on its structure: bonds 0.02 Å shorter moved one molecule's Hf 4f by 0.22 eV.", "substrate": {"about": "Its own lines are of a hole on one atom near the clean slab's middle, which is only 5 Å under its outermost atoms, moved by their initial-state shifts to the mean of that element's atoms there.", "binding_energy_eV": {"Hf 4f7/2": {"r²SCAN": 20.85, "HSE06": 20.83, "PBEsol": 20.5}, "O 1s": {"r²SCAN": 534.74, "HSE06": 534.72, "PBEsol": 534.89}}, "standard_deviation_of_those_atoms'_levels_in_r²SCAN_eV": {"Hf": 0.04, "O": 0.27}, "electronic_permittivity_in_the_slab's_middle_in_r²SCAN": 4.5, "change_of_the_vacuum_level_from_the_clean_face's_in_r²SCAN_eV": -0.16}, "lines": [{"line": "O 1s", "atom": "O1", "which_is": "O in H2O, bonded to 2 H, and to Hf of the surface", "atoms_like_it_with_itself": 1, "bond_lengths_ang": {"H": [0.97, 1.01], "surface Hf": [2.28]}, "hydrogen_bonds": ["donated to O, 1.62 Å from the H"], "height_over_the_clean_face's_outermost_heavy_atom_ang": 0.2, "binding_energy_eV": {"r²SCAN": 538.13, "HSE06": 538.15, "PBEsol": 538.03}, "shifts": [{"from": "the substrate's own line", "eV": {"r²SCAN": 3.39, "HSE06": 3.43, "PBEsol": 3.14}, "initial-state_part_in_r²SCAN_eV": 1.61, "final-state_part_in_r²SCAN_eV": 1.78}, {"from": "free H2O's O bonded to 2 H", "eV": {"r²SCAN": -1.77, "HSE06": -1.75, "PBEsol": -1.87}, "initial-state_part_in_r²SCAN_eV": 0.74, "final-state_part_in_r²SCAN_eV": -2.51}], "in_r²SCAN": {"bader_charge_without_and_with_the_hole_e": [-1.34, -0.85], "species'_gain_of_bader_electrons_with_the_hole": 0.24, "correction_for_the_hole's_images_already_included_eV": 2.56}}, {"line": "Hf 4f7/2", "atom": "Hf2", "which_is": "surface Hf bonded to 6 O, and to O of the species", "atoms_like_it_with_itself": 1, "bond_lengths_ang": {"O": [2.04, 2.05, 2.13, 2.19, 2.2, 2.23], "species O": [2.28]}, "height_over_the_clean_face's_outermost_heavy_atom_ang": -2.0, "binding_energy_eV": {"r²SCAN": 21.12, "HSE06": 21.11, "PBEsol": 20.75}, "shifts": [{"from": "the substrate's own line", "eV": {"r²SCAN": 0.26, "HSE06": 0.28, "PBEsol": 0.25}, "initial-state_part_in_r²SCAN_eV": 0.1, "final-state_part_in_r²SCAN_eV": 0.16}], "in_r²SCAN": {"bader_charge_without_and_with_the_hole_e": [2.68, 2.83], "correction_for_the_hole's_images_already_included_eV": 2.31}}], "agreement_of_the_functionals": {"shifts_whose_sign_they_agree_on": 3, "shifts_whose_sign_they_disagree_on": 0, "their_mean_span": "0.15 eV, or 8% of the shifts' mean size"}, "clean_face's_top_atoms'_binding_energies_in_r²SCAN_eV": ["O bonded to 2 H and Hf, 0.0 Å deep: 537.98", "Hf bonded to 6 O, 2.1 Å deep: 21.13", "O bonded to H and Hf, 0.3 Å deep: 535.97", "O bonded to H and 2 Hf, 1.0 Å deep: 536.33", "Hf bonded to 7 O, 2.6 Å deep: 21.05", "O bonded to 3 Hf, 1.7 Å deep: 534.41", "O bonded to 4 Hf, 3.0 Å deep: 535.10", "O bonded to 3 Hf, 2.3 Å deep: 534.28"], "structure": {"about": "In Å, with z along the outward normal. The atoms with lines are numbered, and the rest of the species and the slab's nearest atoms follow.", "cell_ang": [[11.87, 0.0, 0.0], [-4.945, 11.033, 0.0], [0.0, 0.0, 22.0]], "atoms": ["O1 0.00 0.00 0.00", "Hf2 0.74 0.02 -2.15", "H -0.91 -0.44 -0.07", "H -0.19 0.93 0.16", "O -2.31 -1.17 -0.43", "H -2.07 -1.94 0.10", "O 2.01 1.59 -2.38", "O 1.77 -0.85 -3.69", "O -1.00 0.08 -3.39", "O -0.39 1.91 -1.75", "O 2.45 -0.92 -1.18", "O -0.22 -1.95 -1.98", "H 2.94 -0.31 -0.60", "H -3.79 -0.55 -0.16", "Hf -2.23 -1.51 -2.58", "O 1.58 3.51 -0.23", "H 1.26 -3.01 -0.13", "H 2.42 2.94 -0.18", "Hf 3.49 -1.80 -2.85", "Hf 0.88 3.43 -2.41", "Hf -2.11 1.90 -2.86", "O -3.36 0.33 -2.56"]}, "run_times": ["the ground state of a slab in VASP, in PBEsol and then r²SCAN and then HSE06, with its answer to a field (147 atoms): 2,991 s on 16 vCPUs (Intel Xeon).", "a core hole of a slab in VASP, in PBEsol and then r²SCAN and then HSE06, 2 runs (147 atoms): 1,961 to 2,375 s each on 16 vCPUs (AMD EPYC, Intel Xeon)."]}